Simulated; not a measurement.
{"formula": "Y2TiO5", "space_group": "Pnma", "property": "point defect", "of": {"defect": "Ti vacancy"}, "method": {"name": "r²SCAN supercell at one k-point, searched from several starting structures in PBEsol, corrected for its size, and set against HSE06's band edges", "program": "VASP 6.6.1, with our DFT code for the band edges and the permittivity, and pydefect 0.10.1 for the correction", "known_error": "This sort of defect wasn't checked systematically, but donors' levels deeper than 0.1 eV were 0.4 eV from measured ones on average, and anion vacancies' 0.6 eV; formation energies were 0.5 eV off for Schottky and Frenkel pairs, nearly all in halides, and a like calculation of neutral oxygen vacancies was 0.8 eV off."}, "notes": ["Charges from +4 to −4 were calculated, in a supercell of 96 atoms whose images lie 10.3 Å apart. There, at one mean-value k-point, away from Γ, VASP relaxed 73 defect structures with PBEsol, and then, with r²SCAN, the best at each charge that the defect held. A relaxation stops, often at its first step in the second functional, once it is predicted to gain under 4 meV more in the first or 8 meV in the second, and that gain is counted. One that runs out of steps may have up to 50 meV left. The size correction (after Kumagai and Oba) uses a static permittivity of 12.9 to 17.0 by axis.", "Only the nearest neighbours are listed, so longer bonds may be left out.", "The remaining notes are on the crystal's structure and ground state.", "In a wide-gap oxide of Ti, V, Nb, Ta, Mo or W, the gap in r²SCAN is typically 0 to 15% below the measured edge of absorption, by our tests."], "caution": "Some of these results are doubtful; see the notes after them.", "structure": {"cell": {"a": 10.34, "b": 3.687, "c": 11.242}, "sites": [["Y", "4c", 0.1158, 0.25, 0.2232], ["Y", "4c", 0.1363, 0.25, 0.5563], ["Ti", "4c", 0.1735, 0.25, 0.8809], ["O", "4c", 0.0063, 0.25, 0.846], ["O", "4c", 0.2248, 0.25, 0.0429], ["O", "4c", 0.256, 0.25, 0.7299], ["O", "4c", 0.2653, 0.25, 0.3836], ["O", "4c", 0.4944, 0.25, 0.1052]], "relaxed_in": "r²SCAN", "starting_structure": "a calculated one from the Materials Project"}, "values": {"stable_charges": null, "transition_levels": null, "formation_energy_with_fermi_level_at_valence_band_top_eV": null, "formation_energy_with_fermi_level_in_mid_gap_eV": null}, "ground_state": {"method": "r²SCAN", "program": "our DFT code", "energy_above_hull_meV_per_atom": 0, "magnetic_order": "none"}, "notes_on_the_results": {"notes": ["The band edges are HSE06's, by our DFT code, 5.2 eV apart. Aligned by the mean electrostatic potential, HSE06's valence-band top lies 0.74 eV below r²SCAN's, and its conduction-band bottom 0.60 eV above r²SCAN's, whose gap is 3.85 eV with the supercell's settings. Unless it is said below, a deep level stays put while those edges move, so its depth changes by that edge's shift.", "The defect's levels aren't settled, since at a charge of +1 a run didn't finish or didn't settle.", "The study goes on without counting those runs of the defect, so none of the numbers below is settled. As the Fermi level rises through the gap, the defect's charge goes from +4 to +3, then +1, then 0, then −2, then −3, then −4. (+4/+3) lies 0.78 eV above the valence-band top and 4.41 eV below the conduction-band bottom. (+3/+1) lies 0.91 eV above the valence-band top and 4.28 eV below the conduction-band bottom. It takes more than one electron at once (negative U), and there the charge +2 lies 0.18 eV higher. (+1/0) lies 1.75 eV above the valence-band top and 3.44 eV below the conduction-band bottom. (0/−2) lies 2.13 eV above the valence-band top and 3.06 eV below the conduction-band bottom. It takes more than one electron at once, but there the charge −1 lies 0.01 eV higher, so near that a negative U isn't shown. (−2/−3) lies 2.37 eV above the valence-band top and 2.81 eV below the conduction-band bottom. (−3/−4) lies 2.52 eV above the valence-band top and 2.67 eV below the conduction-band bottom.", "At a charge of −4, its 5 nearest O (at first 1.77 to 1.95 Å away) move by 0.1 to 0.4 Å outwards. At a charge of −3, with one unpaired electron and 64% of the atoms' spin on one O, its 5 nearest O (at first 1.77 to 1.95 Å away) move by 0.1 to 0.3 Å outwards. At a charge of −2, one O atom nearby moves 1.1 Å, and then has 1 O at 1.52 Å. At a charge of 0, one O atom nearby moves 2.5 Å, into the empty site, and then has 2 O at 1.44 to 1.47 Å. At a charge of +1, with one unpaired electron and 69% of the atoms' spin on two O, one O atom nearby moves 2.4 Å, into the empty site, and then has 2 O at 1.33 to 1.40 Å.", "Formation energy, not settled: 4.32 eV with the Fermi level in mid-gap (1.21 eV at the valence-band top and −6.05 eV at the conduction-band bottom), under the conditions of growth that favour the defect most, with a chemical potential, counted from the element at 0 K, of −8.38 eV for Ti, in equilibrium with O₂ gas at 1000 K and 1 bar and solid Y₂O₃ from the Materials Project. Under the conditions that favour it least, it costs 7.74 eV more. Where the energy is below zero, the defect would form until it had moved the Fermi level.", "At a charge of −3 the defect can capture an electron from the conduction-band bottom, which frees 2.67 eV. Its luminescence isn't settled, since its levels aren't, so these numbers are only for information. The atoms then move, by 2.4 amu^½ Å in mass-weighted distance, and give 1.18 eV to phonons, so the emission peaks at 1.49 eV. Of that relaxation, 0.31 eV is the correction for the cell's size, mostly for the ions' polarisation beyond it. The motion and its forces are only those within the cell. By the forces that set off that motion, the phonons' mean energy is 55 meV, and so the Huang–Rhys factor is 21. That makes the band 0.60 eV wide at half its height in the cold, and 0.68 eV at 300 K. The two states' parabolas cross 0.47 eV up, which is the classical barrier to capture without light. Any error in HSE06's gap passes into these energies.", "At a charge of +1 at least one starting structure didn't settle, or rearranged the whole cell, and is left out. At a charge of −2 or above, the vacancy's holes can bond the anions around it in many ways. So further starting structures brought those anions together, or moved one towards the empty site. The most promising new structures, if any, were also relaxed in r²SCAN, and count where it finds them clearly lower. A still lower one isn't ruled out."]}, "run_times": {"this_property": ["Our DFT code, r²SCAN single point (32 atoms, 24 k-points): 18 s on 4 vCPUs (AMD EPYC).", "Our DFT code, HSE06 single point with band energies (32 atoms, 12 k-points, bands at 3 k-points): 1.8 min on 16 vCPUs (AMD EPYC).", "Our DFT code, r²SCAN single point with band energies (32 atoms, 48 k-points, bands at 4 k-points): 40 s on 4 vCPUs (AMD EPYC).", "Our DFT code, r²SCAN DFPT Γ-point phonons, permittivity and Born charges with their ground state (32 atoms, 24 k-points, further k-points of its own for the field's response): 83 s on 16 vCPUs (AMD EPYC).", "pydefect, finite-size charge corrections, 71 runs: 2 to 4 s each on 4 vCPUs, summing to 3.0 min.", "Its runs, timed or not, include those on the perfect crystal, and any on an element, but not those behind its hull of competing phases."]}}